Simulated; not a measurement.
{"formula": "La3AsTe2", "space_group": "C2/m", "property": "plasma frequency and Fermi velocity", "method": {"name": "r²SCAN+rVV10", "program": "The DFT code and BoltzTraP2 26.3.1", "known_error": "In our tests on 28 metals, its plasma frequencies missed the measured ones by 13% in the median and were mostly too high, most of all in the magnets Fe and FeSn, at 1.7 and 2.6 times the measured."}, "notes": ["BoltzTraP2 interpolated the bands from 3312 irreducible k-points. The sums over the Fermi surface are at 300 K, without spin–orbit coupling. The plasma frequency is Drude's, unscreened. All electrons are taken to have one mean free path λ, which isn't calculated. Correlations that make electrons heavier are left out."], "structure": {"cell": {"a": 7.765, "b": 13.416, "c": 7.871, "beta": 109.08}, "sites": [["La", "4i", 0.2741, 0, 0.774], ["La", "8j", 0.2488, 0.3255, 0.7701], ["As", "4g", 0, 0.3325, 0], ["Te", "2a", 0, 0, 0], ["Te", "2d", 0, 0.5, 0.5], ["Te", "4h", 0, 0.1611, 0.5]], "relaxed_in": "r²SCAN+rVV10", "starting_structure": "a calculated one from the Alexandria database"}, "values": {"plasma_frequency_eV": 3.41, "rms_fermi_velocity_1e5_m_per_s": 5.5, "resistivity_times_mean_free_path_1e-16_ohm_m2": 24.2, "lowest_plasma_frequency_eV": 3.06, "highest_plasma_frequency_eV": 3.58, "resistivity_times_mean_free_path_along_best_axis_1e-16_ohm_m2": 21.9, "resistivity_times_mean_free_path_along_worst_axis_1e-16_ohm_m2": 29.0}, "ground_state": {"method": "r²SCAN+rVV10", "program": "dft", "energy_above_hull_meV_per_atom": 0, "magnetic_order": "none"}, "notes_on_the_results": {"notes": ["The plasma frequency is 3.58 eV along b, 3.57 along a and 3.06 normal to the ab plane, with a root mean square of 3.41. On their own k-mesh, these sums have 0.47 states per eV and atom at the Fermi level.", "The resistivity times λ is 21.9 × 10⁻¹⁶ Ω m² along b, 22.7 at 5° from a and 29.0 at 5° from the normal to the ab plane, with a harmonic mean of 24.2."]}, "run_times": {"this_property": ["r²SCAN+rVV10 single point with band energies, 11 runs (12 atoms, 5×5×5 k-mesh): from 18 s (bands at 64 k-points) to 91 s (bands at 1,233 k-points) on 16 vCPUs (AMD EPYC), summing to 9.6 min.", "BoltzTraP2, band interpolation and Boltzmann transport, 4 runs (12 atoms, 6 bands): from 3 s (64 irreducible k-points) to 8 s (1,233 irreducible k-points) on 4 vCPUs (AMD EPYC), summing to 18 s.", "BoltzTraP2, band interpolation and Boltzmann transport (12 atoms, 6 bands, 3,312 irreducible k-points): 24 s on 32 vCPUs (AMD EPYC).", "Together these used 2.8 vCPU-hours."]}}